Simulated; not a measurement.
{"formula": "Y12Co6Bi", "space_group": "Im-3", "property": "relaxed structure and formation energy", "method": {"name": "r²SCAN", "program": "dft", "known_error": "On magnetic metals in our tests, it missed measured formation enthalpies by 0.08 eV per atom and volumes by 2% on average. Its competing phases and elements may have used any of our builds. Put on one zero, their energies agreed within 0.13 meV per atom in nine of ten, but about one magnetic run in fifty ended in another state."}, "notes": ["A learned potential took the relaxation's first steps, and DFT finished it. No distortion of lower symmetry was looked for, except any that an order of spins or orbitals brings, so the crystal may be unstable against one.", "The values with spin–orbit coupling rest on a further run, with no atom moved and the spins started along c. All the others leave it out.", "The hull is built from a list of measured and predicted phases of these elements, in the same method. Most of those were relaxed by a learned potential and then loosely by DFT, which in a few left the potential's cell as it was.", "In our tests the cohesive energies of 22 transition metals missed by 0.4 eV per atom on average, and a compound carries its elements' errors in proportion.", "Without spin–orbit coupling, which lowers free atoms of Tl, Pb, Bi and Po, the cohesive energy is too high.", "The states at the Fermi level are averaged over about 0.1 eV.", "The formation energy is relative to hcp Y (ferromagnetic in r²SCAN, unlike the real metal; the moments lower that metal by about 40 meV per Y atom), ferromagnetic fcc Co (lower in r²SCAN than its usual form) and rhombohedral Bi.", "Our list of phases has no other structure of this formula, so none was compared.", "r²SCAN puts the magnetic metals Cr, Fe and Co too low in energy beside many of their compounds, so one that has been made can seem unstable, most of all where that element is among its competing phases. In our tests, the formation energies of CoSb, Co₂P, Zr₂Co, HfCo₂, FeGe, FeSi and Cr₃Si lay about 0.1 to 0.2 eV per atom above measured ones, but those of Pt's alloys with Cr or Fe (CrPt₃, FePt, FePt₃ and Fe₃Pt) lay about as far below.", "r²SCAN can give a metal moments that are too large, or that the real one lacks, and can choose the wrong order."], "structure": {"cell": {"a": 9.759}, "sites": [["Y", "24g", 0, 0.195, 0.3049], ["Co", "12e", 0.1106, 0, 0.5], ["Bi", "2a", 0, 0, 0]], "relaxed_in": "r²SCAN", "before_relaxation": {"source": "a calculated one from the Alexandria database", "space_group": "Im-3", "cell": {"a": 9.748}, "sites": [["Y", "24g", 0, 0.1967, 0.3057], ["Co", "12e", 0.1116, 0, 0.5], ["Bi", "2a", 0, 0, 0]]}}, "values": {"formation_energy_eV_per_atom": -0.197, "energy_above_hull_meV_per_atom": 13, "cohesive_energy_eV_per_atom": 4.41, "band_gap_eV": 0.0, "states_at_fermi_level_per_eV_per_atom": 0.53, "unenhanced_sommerfeld_coefficient_mJ_per_K2_per_mol_of_atoms": 1.25, "density_g_per_cm3": 5.82, "volume_Å3_per_atom": 24.46, "magnetic_order": "ferrimagnetic", "kind_of_order_is_decided_in_this_method": true, "net_moment_μB_per_formula_unit": 1.09, "formation_energy_with_spin_orbit_eV_per_atom": -0.192, "band_gap_with_spin_orbit_eV": 0.0, "states_at_fermi_level_with_spin_orbit_per_eV_per_atom": 0.54, "dimensions_of_bonding": 3, "is_polar": false, "nearest_neighbours_Å": {"Co–Co": 2.16, "Y–Co": 2.69, "Y–Bi": 3.53}, "neighbours": {"Y": "3 Co (1 at 2.69 and 2 at 2.90 Å), 1 Bi at 3.53 Å and 8 Y (4 at 3.53 and 4 at 3.69 Å) [1 more Co at 3.53 Å]", "Co": "1 Co at 2.16 Å and 6 Y (2 at 2.69 and 4 at 2.90 Å)", "Bi": "12 Y at 3.53 Å [icosahedron]"}, "lowest_mixture_of_other_formulas": [{"formula": "Y12Co5Bi", "space_group": "Immm", "share_of_atoms": 0.758, "formation_energy_eV_per_atom": -0.211, "structure_is_from": "the Materials Project"}, {"formula": "YCo", "space_group": "R-3m", "share_of_atoms": 0.2, "formation_energy_eV_per_atom": -0.116, "structure_is_from": "the Materials Project"}, {"formula": "Y5CoBi2", "space_group": "Pnma", "share_of_atoms": 0.042, "formation_energy_eV_per_atom": -0.633, "structure_is_by_analogy": true}], "energy_above_that_mixture_meV_per_atom": 13}, "notes_on_the_results": {"notes": ["The relaxed crystal is itself among the listed phases, one from Alexandria."]}, "run_times": {"relaxation_and_ground_state": ["The learned potential PET-OMat, first guess at the structure, which DFT may not use (19 atoms): 10 s on 4 vCPUs (AMD EPYC).", "r²SCAN single point, 9 runs: from 15 s (19 atoms, 5×5×5 k-mesh, light settings) to 3.0 min (38 atoms, 54 k-points, spin-polarised, light settings) on 4 vCPUs, summing to 8.3 min.", "r²SCAN single point, 3 runs (spin-polarised): from 26 s (19 atoms, 5×5×5 k-mesh, light settings) to 1.8 min (38 atoms, 108 k-points) on 16 vCPUs, summing to 2.9 min.", "r²SCAN relaxation, 2 runs (19 atoms, 5×5×5 k-mesh, 5 steps): 27 s and 60 s (spin-polarised) on 4 vCPUs (Intel Xeon 6975P-C).", "r²SCAN relaxation (38 atoms, 54 k-points, spin-polarised, 4 steps): 85 s on 16 vCPUs (AMD EPYC).", "r²SCAN relaxation (38 atoms, 54 k-points, spin-polarised, 5 steps): 5 s on one H100 GPU.", "r²SCAN single point (19 atoms, 5×5×5 k-mesh, spin-polarised, light settings): 3.7 min on 16 vCPUs (Intel Xeon 6975P-C).", "r²SCAN single point with band energies (19 atoms, 6×6×6 k-mesh, bands at 35 k-points, spin-polarised): 77 s on 4 vCPUs (Intel Xeon 6975P-C).", "r²SCAN single point with band energies (19 atoms, 6×6×6 k-mesh, bands at 46 k-points, spin-polarised): 39 s on 16 vCPUs (AMD EPYC).", "r²SCAN single point with density of states (19 atoms, 4×4×4 k-mesh, 8×8×8 k-mesh for the density of states, spin-polarised): 66 s on 4 vCPUs (Intel Xeon 6975P-C).", "r²SCAN+SOC single point with density of states (19 atoms, 4×4×4 k-mesh, 8×8×8 k-mesh for the density of states): 16 min on 16 vCPUs (Intel Xeon).", "Together these used 7.5 vCPU-hours and 5 s of an H100."]}}